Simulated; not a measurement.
{"title": "The residual resistivity of NiSi (MnP type) with Cl on sites of Si, 12.0 for each 100 of all its sites, which is 24% of its Si sites", "composition, at.%": {"Ni": 50.0, "Si": 38.0, "Cl": 12.0}, "the perfect crystal": "NiSi (MnP type), Pnma (62)", "series": ["The residual resistivity of NiSi (MnP type) with Cl on sites of Si", "The residual resistivity of NiSi (MnP type) with defects, about 12 for each 100 of all the crystal's sites", "The residual resistivity of silicides with Cl on sites of Si, about 12 for each 100 of all the crystal's sites"], "method": "The Kubo–Greenwood formula, summed by our own script on the levels and velocities of plane-wave PAW DFT in VASP 6.6.1, in r²SCAN, PBEsol and LDA, all on structures that PBEsol relaxed at 400 eV on 2×2×2 k-points. Each method has one self-consistent run on each cell, on 8 other inequivalent k-points, at 400 eV, with a Gaussian smearing of 0.1 eV and the PBE PAW datasets Si, Cl and Ni. These cells have no spin, since PBEsol, begun with parallel moments, had kept none over 0.15 μB by the end of its relaxation, though its iterations can lose weak ones. A periodic cell conducts perfectly by itself, so each one's conductivity, as a mean over directions, was summed with an added scattering rate η of 0.1 to 0.5 eV (a Lorentzian's half width), and fitted to 1/(ρ + aη) + cη. The result is the cells' mean ρ, and the extrapolation is our own. The atoms are at rest, so it leaves out phonons, as well as grain boundaries, surfaces, spin–orbit coupling and localisation beyond the cell.", "structures found by": "Three supercells of different shapes each had 96 Ni and 96 Si sites. In each, 23 random Si atoms were replaced by Cl. Each cell was shaken and relaxed on the learned potential PET-MAD, and PBEsol then relaxed its atoms and its cell. The disorder is frozen in, and wasn't annealed. We didn't calculate whether the crystal would hold so much, or would hold it in this form, so a real film may instead have other defects, clusters or a second phase.", "our tests": "We compared about 680 of our results with about 3 defects for each 100 sites, in PBEsol, with the dilute limit by another method and program, which they needn't match exactly. In hosts with ample carriers, about 530 defects with no spin gave a median of 0.99 times that limit, with four fifths between 0.78 and 1.22 times, and all between 0.3 and 2.5. Another 70 weak scatterers, whose limit is under 5 µΩ·cm, gave 0.8 to 2.3 times, and 34 that were run with spin 0.2 to 1.9. In semimetals and other hosts with few carriers, 46 gave 0.1 to 3.3 times. That leaves out the cases that we call unresolved and ten whose guests lay in another place, and no larger amount was compared. The functionals share these errors, so their spread is no bound on them.", "lab check": "This method narrowly passed its lab check on crystals. r²SCAN (or PBEsol, for three with moments) was off by a factor of 1.32 on average, where our limit for passing is 1.35, against the measured residual resistivities of 21 crystals with 2 to 26% of vacancies or solutes. It gave 0.6 to 1.3 times the measured value, but 3.5 times for one nitride whose perfect crystal is unstable. It put in the right order all ten pairs that differ only in amount, and whose measured values differ by over 20%. None had interstitials or exchanged atoms, and none was of NiAl, TiN, Ru, Mo, Rh or Ir.", "doubts": ["Some of these results are doubtful; see the notes after them."], "results": {"r²SCAN": {"the residual resistivity, in µΩ·cm": 208, "the same from each cell alone, µΩ·cm": [220, 211, 193], "the same from η of 0.2 to 0.6 eV, µΩ·cm": 207, "the same for the perfect crystal, which should give zero, µΩ·cm": 0.9, "states at the Fermi level, per eV and atom": 0.38, "the perfect crystal's states there": 0.26}, "PBEsol": {"the residual resistivity, in µΩ·cm": 191, "the same from each cell alone, µΩ·cm": [202, 194, 178], "the same from η of 0.2 to 0.6 eV, µΩ·cm": 191, "the same for the perfect crystal, which should give zero, µΩ·cm": 1.0, "states at the Fermi level, per eV and atom": 0.4, "the perfect crystal's states there": 0.27}, "LDA": {"the residual resistivity, in µΩ·cm": 189, "the same from each cell alone, µΩ·cm": [200, 191, 176], "the same from η of 0.2 to 0.6 eV, µΩ·cm": 189, "the same for the perfect crystal, which should give zero, µΩ·cm": 0.9, "states at the Fermi level, per eV and atom": 0.4, "the perfect crystal's states there": 0.27}}, "the methods' range, as % of their mean": 10, "the resistivity over the number of defects for each 100 of all the sites, µΩ·cm": {"r²SCAN": 17, "PBEsol": 16, "LDA": 16}, "each element's rough share of the states at the Fermi level within the atoms' spheres, in r²SCAN, %": {"Ni": 81, "Si": 12, "Cl": 7}, "the relaxed cells, in PBEsol": {"density, g/cm³": 5.78, "the perfect crystal's density, g/cm³": 6.09, "swelling over the perfect crystal with as many sites, % by volume (unsure by 0.5 points or more)": 7.6, "the largest principal strain of any cell against the perfect crystal, at equal volumes, % (unsure by up to 2 points)": 4.1, "rms move of the atoms from their sites, Å": 0.3, "shortest and typical distance from an atom of the first element to the nearest of the second, Å": {"Cl–Cl": [2.93, 3.1], "Cl–Si": [2.68, 2.98], "Cl–Ni": [2.15, 2.24], "Si–Si": [2.51, 2.64], "Si–Ni": [2.17, 2.25], "Ni–Ni": [2.38, 2.58]}}, "the first cell": {"vectors, Å": [[-0.058, 6.657, -11.877], [-10.308, -6.605, -5.961], [-10.321, 6.677, 5.898]], "atoms, Å": [["Si", -14.35, 0.9, -5.53], ["Si", -13.72, 2.58, -2.64], ["Si", -11.33, 2.58, -0.56], ["Si", -11.24, 9.1, -6.4], ["Si", -11.91, 7.49, -9.39], ["Si", -14.58, 4.31, -11.42], ["Si", -13.85, 6.09, -8.53], ["Si", -11.13, 5.79, -6.3], ["Si", -14.46, 4.41, -5.51], ["Si", -13.89, 5.95, -2.54], ["Si", -11.36, 5.96, -0.51], ["Si", -11.95, 4.34, -3.54], ["Si", -14.44, 4.25, 0.33], ["Si", -3.44, -0.93, -2.78], ["Si", -11.16, 12.45, -6.23], ["Si", -14.49, 7.6, -5.77], ["Si", -3.61, 2.41, -8.66], ["Si", -11.25, 9.14, -0.44], ["Si", -11.97, 7.58, -3.4], ["Si", -9.36, -2.62, -5.43], ["Si", -8.73, -0.91, -2.58], ["Si", -6.06, 5.67, -12.19], ["Si", -6.85, -2.4, -3.45], ["Si", -8.7, 2.51, -8.59], ["Si", -6.97, 0.81, -9.4], ["Si", -9.33, 0.88, -5.55], ["Si", -6.68, 0.62, -3.34], ["Si", -9.12, 0.82, 0.45], ["Si", -6.17, 9.1, -6.48], ["Si", -6.84, 7.41, -9.37], ["Si", -9.39, 4.27, -11.38], ["Si", -8.66, 5.81, -8.57], ["Si", -6.72, 4.1, -9.53], ["Si", -8.67, 5.9, -2.55], ["Si", -6.1, 5.9, -0.28], ["Si", -6.76, 4.3, -3.32], ["Si", -9.42, 4.33, 0.32], ["Si", -16.45, 5.98, -12.34], ["Si", -6.3, 4.22, 2.32], ["Si", -9.35, 7.47, -5.59], ["Si", -6.62, 7.41, -3.39], ["Si", -9.27, 7.5, 0.43], ["Si", -19.12, 2.52, -2.4], ["Si", -16.51, 2.69, -0.45], ["Si", -17.15, 1.07, -3.34], ["Si", -9.23, 10.82, -5.36], ["Si", -18.96, 5.97, -8.64], ["Si", -17.05, 4.32, -9.58], ["Si", -4.35, 0.87, -5.55], ["Si", -1.69, 0.78, -3.37], ["Si", -4.05, 0.62, 0.37], ["Si", -11.96, 0.82, -15.35], ["Si", -4.2, 4.09, -11.36], ["Si", -3.49, 5.7, -8.46], ["Si", -11.55, -0.91, -12.36], ["Si", -1.57, 4.06, -9.41], ["Si", -3.67, 4.25, -5.34], ["Si", -13.73, -0.7, -8.52], ["Si", -12.04, -2.52, -9.47], ["Si", -14.72, -2.49, -5.53], ["Si", -13.95, -0.76, -2.61], ["Si", -11.19, 5.89, -12.22], ["Si", -11.95, -2.42, -3.32], ["Si", -14.62, 0.85, -11.52], ["Si", -11.38, 2.72, -6.57], ["Si", -11.88, 0.92, -9.21], ["Si", -9.45, -5.7, -5.48], ["Si", -8.77, 2.59, -14.42], ["Si", -6.09, 2.56, -12.4], ["Si", -17.09, 7.62, -9.42], ["Si", -9.57, -2.45, -11.33], ["Si", -8.99, -0.89, -8.39], ["Si", -6.1, -0.87, -6.45], ["Cl", -11.58, 0.76, -3.5], ["Cl", -14.09, 0.96, 0.33], ["Cl", -13.95, 9.44, -8.68], ["Cl", -12.08, 3.96, -9.51], ["Cl", -11.33, 4.21, 2.59], ["Cl", -9.49, 1.02, -11.69], ["Cl", -6.15, 2.6, -6.51], ["Cl", -9.23, 2.51, -2.63], ["Cl", -6.89, 2.35, -0.52], ["Cl", -8.85, 9.3, -8.49], ["Cl", -6.28, 5.63, -6.43], ["Cl", -8.75, 4.01, -5.45], ["Cl", -8.69, 5.75, 3.42], ["Cl", -9.0, 9.23, -2.49], ["Cl", -17.04, 2.62, -6.34], ["Cl", -17.03, 5.92, -6.29], ["Cl", -4.49, 2.39, -2.45], ["Cl", -12.11, -4.25, -6.52], ["Cl", -14.37, 2.55, -14.52], ["Cl", -11.97, 2.68, -12.51], ["Cl", -11.5, -0.95, -6.28], ["Cl", -14.67, 2.71, -8.31], ["Cl", -16.57, 4.26, -3.65], ["Ni", -15.42, 1.06, -1.84], ["Ni", -13.0, 2.8, -4.95], ["Ni", -10.43, 2.72, -4.55], ["Ni", -12.72, 0.78, -1.46], ["Ni", -15.37, 7.69, -7.96], ["Ni", -12.85, 2.68, 1.12], ["Ni", -10.32, 2.4, 1.46], ["Ni", -12.66, 7.37, -7.06], ["Ni", -15.44, 4.71, -7.7], ["Ni", -12.96, 5.82, -10.69], ["Ni", -10.29, 6.06, -10.09], ["Ni", -12.85, 4.56, -7.06], ["Ni", -15.33, 4.11, -1.77], ["Ni", -12.94, 6.02, -4.79], ["Ni", -10.43, 6.08, -4.05], ["Ni", -12.83, 4.26, -1.27], ["Ni", -5.15, 4.27, -13.68], ["Ni", -13.07, 6.12, 0.94], ["Ni", -10.42, 6.03, 1.59], ["Ni", -12.83, 10.97, -6.99], ["Ni", -5.19, 0.82, -7.83], ["Ni", -12.93, 9.13, -4.9], ["Ni", -10.34, 9.05, -4.28], ["Ni", -12.92, 7.66, -1.26], ["Ni", -10.3, 4.22, -13.67], ["Ni", -7.83, -0.73, -4.85], ["Ni", -5.22, -0.91, -4.24], ["Ni", -7.75, 4.17, -13.05], ["Ni", -10.2, 1.08, -7.75], ["Ni", -7.81, 2.57, -10.83], ["Ni", -5.29, 2.29, -10.17], ["Ni", -7.78, 0.58, -7.21], ["Ni", -10.14, 0.8, -1.57], ["Ni", -7.73, 2.26, -4.36], ["Ni", -5.26, 2.81, -4.5], ["Ni", -7.57, 0.34, -1.19], ["Ni", -10.24, 7.32, -7.75], ["Ni", -7.86, 2.87, 1.41], ["Ni", -5.33, 2.22, 1.42], ["Ni", -7.66, 7.36, -7.12], ["Ni", -10.39, 4.32, -7.94], ["Ni", -7.76, 5.77, -10.74], ["Ni", -5.19, 5.83, -10.03], ["Ni", -7.7, 4.12, -7.47], ["Ni", -10.35, 4.43, -1.85], ["Ni", -7.78, 6.03, -4.65], ["Ni", -5.09, 5.7, -4.13], ["Ni", -7.64, 4.46, -1.13], ["Ni", -10.19, 10.82, -7.4], ["Ni", -7.76, 5.74, 1.26], ["Ni", -15.57, -0.39, -4.1], ["Ni", -7.55, 10.86, -6.92], ["Ni", -10.29, 7.47, -1.75], ["Ni", -7.73, 9.03, -4.85], ["Ni", -15.61, 2.55, -10.34], ["Ni", -7.61, 7.31, -1.18], ["Ni", -10.26, 7.4, 4.1], ["Ni", -18.35, 2.66, -4.55], ["Ni", -15.35, 2.37, -4.15], ["Ni", -17.92, 1.02, -1.05], ["Ni", -10.32, -2.29, -13.57], ["Ni", -18.12, 6.09, -10.82], ["Ni", -15.56, 5.96, -10.07], ["Ni", -18.08, 4.32, -7.45], ["Ni", -4.99, 0.32, -1.8], ["Ni", -2.61, 2.29, -4.87], ["Ni", -0.15, 2.36, -4.05], ["Ni", -2.42, 0.27, -1.22], ["Ni", -5.16, 7.32, -7.75], ["Ni", -13.09, -3.99, -4.54], ["Ni", -10.4, -4.08, -3.97], ["Ni", -12.89, 0.71, -13.15], ["Ni", -5.0, 4.07, -8.02], ["Ni", -2.61, 5.71, -10.66], ["Ni", -10.37, -0.84, -15.95], ["Ni", -2.54, 3.86, -7.27], ["Ni", -5.08, 4.53, -1.74], ["Ni", -12.95, -0.41, -10.68], ["Ni", -10.55, -0.86, -10.03], ["Ni", -12.94, -2.35, -7.3], ["Ni", -15.46, 4.37, -13.57], ["Ni", -13.17, -1.1, -4.77], ["Ni", -10.29, -0.99, -4.2], ["Ni", -12.87, 4.67, -13.04], ["Ni", -15.32, 0.63, -7.67], ["Ni", -13.09, 2.24, -10.63], ["Ni", -10.34, 2.56, -10.08], ["Ni", -12.71, 0.88, -7.04], ["Ni", -10.31, 0.6, -13.79], ["Ni", -7.8, -4.17, -4.74], ["Ni", -15.63, 2.82, 1.72], ["Ni", -7.71, 1.07, -13.22], ["Ni", -10.34, -2.62, -7.75], ["Ni", -7.93, -1.16, -10.33], ["Ni", -15.42, 6.23, -4.23], ["Ni", -7.85, -2.41, -6.98]]}, "notes_on_the_results": {"doubts": ["A cell changed its shape by 4%, which a film's surroundings might not allow."]}, "run_times": ["relaxations with the learned potential PET-MAD, and not DFT, 4 runs (192 atoms): 35 to 1,517 s each on 4 vCPUs (AMD EPYC).", "PBEsol test for moments, in VASP, 4 runs (192 atoms): 892 to 4,004 s each on 32 vCPUs (AMD EPYC).", "PBEsol relaxation, in VASP, 7 runs (192 atoms): 656 to 6,597 s each on 32 vCPUs (AMD EPYC, Intel Xeon).", "r²SCAN single point with optical matrix elements, in VASP, 6 runs (192 atoms): 1,381 to 3,618 s each on 32 vCPUs (AMD EPYC, Intel Xeon).", "PBEsol single point with optical matrix elements, in VASP, 6 runs (192 atoms): 1,241 to 2,039 s each on 32 vCPUs (AMD EPYC, Intel Xeon).", "LDA single point with optical matrix elements, in VASP, 6 runs (192 atoms): 884 to 2,628 s each on 32 vCPUs (AMD EPYC, Intel Xeon)."]}